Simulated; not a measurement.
{"fragment": "Ni(Me-amd)", "formula": "NiC4H9N2", "covered_by": "Al(CH3)*, 5 in the cell, or 5.3 a nm²", "abbreviations": {"Me-amd": "N,N'-dimethylacetamidinate, C4H9N2"}, "face": "NiAl(110)", "about": "Part of a network of reactions for the thermal atomic layer deposition of NiAl on itself. The slab was cut from the crystal at rev-vdW-DF2's lattice (a = 2.881 Å), and is 6.2 Å thick, with its lowest 50% of atoms held and Al and Ni outermost. In rev-vdW-DF2 it had the lowest surface energy of 8 endings of 5 low-index faces that aren't polar, each in its smallest cell, at chemical potentials midway between those of the film's equilibria with its two neighbouring solids. In rev-vdW-DF2's tests of this slab with Cl, CO and an adatom, a finer k-mesh than the energies' moved an energy of adsorption by up to 0.02 eV (1.2%), a wider cell (where the site was the same) by 0.01 eV (1.1%), and more held layers by 0.04 eV (2.9%), where the percentages are of those energies' mean size.", "method": "Plane-wave PAW DFT in our DFT code. rev-vdW-DF2 made the structures and vibrations, from starts that learned potentials proposed, and r²SCAN+rVV10, optB88-vdW and RPBE are single points on those structures. optB88-vdW is close kin to rev-vdW-DF2, so their agreement shows little. RPBE has no dispersion, so it binds large fragments too weakly, to the slab and to each other. A star marks what is adsorbed. Energies are electronic, with no zero-point energy unless they say so. PET-MAD ran with D3 dispersion. The slab is Al32Ni32, with its lowest 32 atoms held, in a cell of 0.94 nm² by 25 Å, with a dipole correction. Its k-mesh is 2×2 shifted for structures and 3×3 for energies, which are extrapolated from a Gaussian smearing of 0.2 eV. Each energy had a search for lower electronic states. rev-vdW-DF2's also tested for a magnet, and the other methods have spin only where it found one. In a bond or a structure the slab's atoms are marked (s) and the layer's (l), and z is from the slab's highest atom under the layer alone. Atoms count as bonded within 1.22 times the sum of their covalent radii plus 0.1 Å, and hollows of different stacking aren't told apart. Wavenumbers are with the slab held still, so by the reduced mass the stretch of a bond to one of its atoms is too low, by up to about half where that atom is much the lighter. The layer is held still too, so the stretch of a heavy atom's bond to one of its light atoms can be several times too low. The layer's copies are spectators, and whatever the equation names is added to them. Every structure has that same count, which stay whole on the slab but are arranged anew, and its energy is taken against the layer alone, as its own search arranged it, which needn't be the lowest way. What is added can squeeze the spectators into the rest of a small cell, which can cost more than on a wide face at this coverage. Only a metal atom that is added, bare or in a complex, may bond to spectators, and not if one of its ligands is their like. Any other bond to one counts as another species, and so as another step. Whether such a layer would form, or last at a process's temperature, isn't tested here.", "the_layer_alone_in_rev-vdW-DF2": {"copies_by_their_bonds": {"Al to 2 Al and 2 Ni": 5}, "contacts_of_bonding_length_between_copies": {"Al–Al": 2}}, "known_errors": ["Against 9 binding energies of H, O and small molecules on Ru, Rh and Ir, derived from measurements, the mean absolute error was 0.33 eV (29% of the mean size) in rev-vdW-DF2, 0.49 (43%) in r²SCAN+rVV10, 0.33 (29%) in optB88-vdW and 0.29 (25%) in RPBE. In rev-vdW-DF2, all of them were too strong. RPBE's error is mostly that of NH₃ and two alkanes, which it binds too weakly or not at all. In rev-vdW-DF2, 7 differences between them of over 0.2 eV (0.61 on average) were 25% off, and 100% had the right sign. So rev-vdW-DF2 missed our pass mark (0.2 eV and 25%, with differences under 50% off and 85% right in sign). Trends between faces are barely tested. No measured case had a halogen, a precursor or a large ligand, or was on Mo or a compound.", "In all 26 whole reactions that were checked against tabulated enthalpies (of metal halides, carbonyls and RuO₄), all four methods put the way from the gaseous precursor to the film too far uphill, by a mean 1.6 to 1.9 eV a molecule (47% to 57% of the mean size). Their spread doesn't show this error, and how it's shared among the steps is unknown.", "That check is of clean faces. Among spectators only two values were checked, water's binding among O on Ru and CO's barrier to burning among O on Rh (with 0.44 of a layer, against the measured 0.5), and the mean absolute error was 0.18 eV (20% of the mean size) in rev-vdW-DF2, 0.33 (37%) in r²SCAN+rVV10, 0.18 (21%) in optB88-vdW and 0.27 (30%) in RPBE. These are too few for a pass.", "A lower arrangement may exist. A fragment that is no step's reactant has seldom had such a start.", "Of 161 random states and tops on covered faces, a search twice as long from another seed found one lower by over 0.1 eV for 29 (18%), by 1.12 eV at most, and only a higher one for 25. It found one for 1 of the 2 that had none.", "In 14 random cases with no spin in the narrower cells, VASP's r²SCAN+rVV10 gave the saddles' heights over their two ends within 0.008 eV of this program's on average (1.0% of their mean size), and 0.04 eV at worst."], "search": "The learned potential PET-MAD relaxed 56 starts, and then 32 changes to the lowest. Some were set aside, as it bonded to a spectator (19 starts); a spectator broke up (1 start). Another learned potential relaxed the lowest again. DFT relaxed 4 of the proposed structures.", "reaction": "Ni(solid) + 4 CH4(g) + 2 NH3(g) → Ni(Me-amd)* + 6.5 H2(g)", "its_energy_eV": {"covered": {"rev-vdW-DF2": 4.24, "r²SCAN+rVV10": 4.82, "optB88-vdW": 4.05, "RPBE": 7.26, "range": "3.21 eV, 63% of their mean size (0.77 eV without RPBE)", "signs": "agree"}, "clean": {"rev-vdW-DF2": 3.91, "r²SCAN+rVV10": 4.58, "optB88-vdW": 3.68, "RPBE": 5.55}}, "rise_from_the_clean_face_eV": {"rev-vdW-DF2": 0.33, "r²SCAN+rVV10": 0.24, "optB88-vdW": 0.38, "RPBE": 1.72, "range": "1.48 eV, 222% of their mean size (0.14 eV without RPBE)", "signs": "agree"}, "in_rev-vdW-DF2": {"bonded": "Ni to 2 Al and 2 Ni; N to 1 Al and 1 Ni; Ni to a spectator's Al (×3)", "bonded_on_the_clean_face": "Ni to 2 Al and 2 Ni; N to 1 Al", "bonds_to_the_slab_Å": {"Ni1–Al(s)": [2.31, 2.47], "Ni1–Ni(s)": [2.63, 2.64], "N12–Al(s)": [2.04], "N12–Ni(s)": [2.07]}, "own_bonds_Å": {"Ni1–N6": 1.94, "C2–N6": 1.47, "N6–C7": 1.3, "C7–C8": 1.5, "C7–N12": 1.42, "N12–C13": 1.49}, "bader_charge_e": -2.16, "bader_charges_e": {"Ni1": -1.44, "C2": 0.3, "N6": -1.12, "C7": 0.95, "C8": 0.0, "N12": -1.26, "C13": 0.24}, "work_function_eV": {"the_layer_alone": 4.17, "with_it": 3.72}, "wavenumbers_cm-1": "75 89 142 150 177 188 203 208 237 241 255 278 287 340 388 410 555 566 634 808 943 982 995 1057 1067 1081 1098 1122 1236 1339 1376 1384 1406 1419 1424 1440 1453 1457 1551 2882 2913 2937 2982 2986 3008 3018 3046 3063", "to_the_nearest_spectators_Å": ["Ni1–Al(l) 2.45", "Ni1–Al(l) 2.48", "Ni1–Al(l) 2.50", "H10–H(l) 2.21"], "structure_Å": "Ni1 0.00 0.00 1.64; C2 -0.77 -1.83 3.83; H3 -1.58 -2.46 3.42; H4 -0.34 -2.34 4.70; H5 -1.20 -0.88 4.17; N6 0.23 -1.55 2.80; C7 1.17 -2.43 2.63; C8 1.19 -3.72 3.40; H9 1.97 -4.39 3.00; H10 0.23 -4.24 3.30; H11 1.38 -3.58 4.48; N12 2.25 -2.20 1.75; C13 3.43 -2.02 2.65; H14 4.36 -2.06 2.06; H15 3.40 -1.06 3.18; H16 3.48 -2.81 3.41; Al(s) 0.93 1.34 -0.20; Al(s) -0.67 -1.19 -0.23; Ni(s) -1.56 1.22 -0.09; Ni(s) 2.01 -0.87 0.17; Al(s) 2.53 -3.32 0.07; Al(l) -0.57 2.38 1.85; Al(l) -2.48 -0.05 1.73; Al(l) 2.32 0.86 1.98; H(l) -1.77 -5.09 3.73"}, "doubts": ["Some of these results are doubtful; see the notes after them."], "notes_on_the_results": {"doubts": ["In rev-vdW-DF2 1 of 4 starts of Ni(Me-amd)* didn't stay as they were. The lowest of those bonded to a spectator, or changed or pushed off one, 0.46 eV below the given state, which may be short-lived."]}, "run_times": ["a search for a fragment's layers with the learned potential PET-MAD (119 atoms): 1,716 s on 16 vCPUs (AMD EPYC).", "anneals by molecular dynamics, and relaxations with a learned potential, and not DFT (89 atoms): 105 s on one shared H100.", "relaxations with a learned potential, and not DFT, 2 runs (89 to 105 atoms): 1 to 4 s each on one shared H100.", "rev-vdW-DF2 relaxation of a slab in our DFT code, 9 runs (89 to 105 atoms): 100 to 340 s each on 16 vCPUs (AMD EPYC, Intel Xeon).", "rev-vdW-DF2 single point on a slab in our DFT code, with a search for lower electronic states, 3 runs (89 to 105 atoms): 42 to 559 s each on 16 vCPUs (AMD EPYC, Intel Xeon).", "a search for a fragment's poses with the learned potential PET-MAD (80 atoms): 884 s on 16 vCPUs (AMD EPYC).", "a search for a fragment's poses among spectators with the learned potential PET-MAD (105 atoms): 818 s on 16 vCPUs (Intel Xeon).", "r²SCAN+rVV10 single point on a slab in our DFT code, with a search for lower electronic states, 2 runs (89 to 105 atoms): 118 to 129 s each on 16 vCPUs (AMD EPYC).", "optB88-vdW single point on a slab in our DFT code, with a search for lower electronic states, 2 runs (89 to 105 atoms): 50 to 165 s each on 16 vCPUs (AMD EPYC, Intel Xeon).", "RPBE single point on a slab in our DFT code, with a search for lower electronic states, 2 runs (89 to 105 atoms): 21 to 41 s each on 16 vCPUs (AMD EPYC).", "rev-vdW-DF2 force constants of an adsorbate by finite differences in our DFT code, 3 runs (105 atoms): 381 to 687 s each on 16 vCPUs (Intel Xeon)."]}